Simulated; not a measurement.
{"formula": "NbCrB3", "space_group": "Cmcm", "property": "magnetic moments under pressure", "method": {"name": "r²SCAN, from cells of slightly less and more volume with the shape and atoms relaxed, at 0 K", "program": "dft", "known_error": "In our tests of r²SCAN on three strongly magnetic metals, the net moment's fall with pressure was within 12% of the measured one in two of them, but three times too small in YFe₂, and in 29 crystals whose d ln m/d ln V was 1 or more, another meta-GGA found no magnetic order in half, and typically differed by a factor of two in the rest."}, "notes": ["The remaining notes are on the crystal's structure and ground state.", "r²SCAN puts the magnetic metals Cr, Fe and Co too low in energy beside many of their compounds, so one that has been made can seem unstable, most of all where that element is among its competing phases.", "A non-collinear magnetic order, of which none was calculated, may be lower.", "r²SCAN can give a metal moments that are too large, or that the real one lacks, and can choose the wrong order."], "structure": {"cell": {"a": 3.247, "b": 18.464, "c": 3.032}, "sites": [["Nb", "4c", 0, 0.0735, 0.25], ["Cr", "4c", 0, 0.7948, 0.25], ["B", "4c", 0, 0.3754, 0.25], ["B", "4c", 0, 0.4755, 0.25], ["B", "4c", 0, 0.6758, 0.25]], "relaxed_in": "r²SCAN", "starting_structure": "a guess, made by putting other elements into a known structure and scaling its cell"}, "values": {"log_moment_slope_with_log_volume": 3.6, "hydrostatic_bulk_modulus_GPa": 248}, "ground_state": {"method": "r²SCAN", "program": "dft", "energy_above_hull_meV_per_atom": 4, "magnetic_order": "antiferromagnetic"}, "notes_on_the_results": {"notes": ["With 2% less and more volume (steps of 0.02 in ln V), and the shape and atoms relaxed, in the same magnetic order, the pressure changes by +5.20 and −4.74 GPa, which is a bulk modulus of 248 GPa. Each 1% of volume changes a by 0.36%, b by 0.33% and c by 0.31%.", "The integral of the spin density's size, which is 0.43 μB per atom, changes by −7.28% when squeezed and by +7.12% when stretched, so d ln m/d ln V is 3.60."]}, "run_times": {"this_property": ["r²SCAN relaxation in a fixed cell, 7 runs (20 atoms, 480 k-points, spin-polarised): from 60 s to 92 s (both of those: 3 steps) on 16 vCPUs (Intel Xeon), summing to 8.4 min."]}}